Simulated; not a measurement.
{"formula": "Cs2K2HgBi2", "space_group": "R-3m", "property": "relaxed structure and formation energy", "method": {"name": "r²SCAN+rVV10", "program": "our DFT code"}, "notes": ["A learned potential took the relaxation's first steps, and DFT finished it. No distortion of lower symmetry was looked for, except any that an order of spins or orbitals brings, so the crystal may be unstable against one.", "The values with spin–orbit coupling rest on a further run, with no atom moved. All the others leave it out. In our tests on six compounds, our DFT code and VASP differed by 0.01 eV per atom on average in the coupling's effect on the formation energy.", "The hull is built from a list of measured and predicted phases of these elements, in the same method. Most of those were relaxed by a learned potential and then loosely by DFT, which in a few left the potential's cell as it was.", "Without spin–orbit coupling, which lowers free atoms of Tl, Pb, Bi and Po, the cohesive energy is too high.", "Our list of phases has no other structure of this formula, so none was compared.", "Its two gaps alone don't show whether spin–orbit coupling has inverted the bands.", "Without spin–orbit coupling, the gap in r²SCAN+rVV10 of a compound of Pb, Bi or Po can be far wider than the real one, as it is in PbTe and Bi₂Te₃.", "With spin–orbit coupling a gap in r²SCAN+rVV10 is usually too narrow, unless the bands are inverted, so it needn't be nearer the real one than the gap without."], "caution": "Some of these results are doubtful; see the notes after them.", "values": {"formation_energy_eV_per_atom": -0.482, "energy_above_hull_meV_per_atom": 25, "cohesive_energy_eV_per_atom": 1.8, "band_gap_eV": 0.66, "gap_is_direct": false, "least_direct_gap_eV": 0.77, "density_g_per_cm3": 4.47, "volume_Å3_per_atom": 51.04, "magnetic_order": "none", "formation_energy_with_spin_orbit_eV_per_atom": -0.495, "band_gap_with_spin_orbit_eV": 0.33, "least_direct_gap_with_spin_orbit_eV": 0.33, "dimensions_of_bonding": 3, "is_polar": false, "nearest_neighbours_Å": {"Hg–Bi": 2.73, "K–Bi": 3.77, "Cs–Bi": 3.86}, "neighbours": {"Cs": "4 Bi (3 at 3.86 and 1 at 3.89 Å), 3 Cs at 4.31 Å and 3 K at 4.48 Å", "K": "3 Bi at 3.77 Å, 3 Hg at 3.86 Å, 3 Cs at 4.48 Å and 3 K at 4.64 Å", "Hg": "2 Bi at 2.73 Å (180° apart) and 6 K at 3.86 Å", "Bi": "1 Hg at 2.73 Å, 3 K at 3.77 Å and 4 Cs (3 at 3.86 and 1 at 3.89 Å)"}, "lowest_mixture_of_other_formulas": [{"formula": "Cs4HgBi2", "space_group": "R-3m", "share_of_atoms": 0.5, "formation_energy_eV_per_atom": -0.53, "structure_is_from": "OQMD"}, {"formula": "K4HgBi2", "space_group": "C222_1", "share_of_atoms": 0.5, "formation_energy_eV_per_atom": -0.484, "structure_is_by_analogy": true}], "energy_above_that_mixture_meV_per_atom": 25}, "structure": {"cell": {"a": 6.173, "c": 32.476}, "sites": [["Cs", "6c", 0, 0, 0.2039], ["K", "6c", 0, 0, 0.3791], ["Hg", "3a", 0, 0, 0], ["Bi", "6c", 0, 0, 0.0841]], "relaxed_in": "r²SCAN+rVV10", "before_relaxation": {"source": "a calculated one from the Open Quantum Materials Database", "space_group": "R-3m", "cell": {"a": 6.333, "c": 32.698}, "sites": [["Cs", "6c", 0, 0, 0.206], ["K", "6c", 0, 0, 0.3838], ["Hg", "3a", 0, 0, 0], ["Bi", "6c", 0, 0, 0.0853]]}}, "notes_on_the_results": {"notes": ["With a gap as narrow as this crystal's, r²SCAN+rVV10 can put the wrong valley lowest, as it does in Ge.", "The formation energy is relative to bcc Cs, bcc K, solid Hg and rhombohedral Bi.", "No moments survive from a start with parallel spins.", "The band gap is indirect, from the zone-boundary point k = (0.5, 0, 0.5) to Γ. The least direct gap lies at Γ. Here k is in the reciprocal axes of the conventional cell."], "on_the_method": {"known_error": "On compounds with a large volume per atom in our tests, it missed measured formation enthalpies by 0.06 eV per atom and volumes by 1.7% on average. Its competing phases and elements may have used any of our builds. Put on one zero, their energies agreed within 0.13 meV per atom in nine of ten, but about one magnetic run in fifty ended in another state."}}, "run_times": {"relaxation_and_ground_state": ["The learned potential PET-MAD, first guess at the structure, which DFT may not use (7 atoms): 14 s on 4 vCPUs (Intel Xeon).", "Our DFT code, r²SCAN+rVV10 single point, 3 runs (7 atoms): from 8 s (32 k-points) to 19 s (32 k-points, spin-polarised) on 4 vCPUs (Intel Xeon), summing to 38 s.", "Our DFT code, r²SCAN+rVV10 relaxation (7 atoms, 50 k-points, 6 steps): 16 s on 4 vCPUs (Intel Xeon).", "Our DFT code, r²SCAN+rVV10 relaxation (7 atoms, 108 k-points, 2 steps): 11 s on 16 vCPUs (Intel Xeon).", "Our DFT code, r²SCAN+rVV10 single point with band energies, 2 runs (7 atoms, 64 k-points): 10 s (bands at 9 k-points) and 23 s (bands at 49 k-points) on 4 vCPUs (Intel Xeon).", "Our DFT code, r²SCAN+rVV10+SOC single point with band energies, 2 runs (7 atoms, 32 k-points): 8 s (bands at 10 k-points) and 11 s (with a search for the band edges over many further k-points) on 16 vCPUs (Intel Xeon).", "Together these used 15 vCPU-minutes."]}}